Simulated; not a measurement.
{"formula": "Au4GeBi2", "space_group": "P2_1/m", "property": "band gap", "method": {"name": "HSE06, without phonons or spin–orbit coupling, but for the values that name the coupling", "program": "dft", "known_error": "In our tests HSE06 closed several narrow gaps, of up to 0.3 eV, and an optical one of 0.75 eV. A zero can also be false where the real crystal has a lower symmetry."}, "caution": "The crystal's structure or ground state is in some doubt; see the notes after the results.", "structure": {"cell": {"a": 7.147, "b": 6.674, "c": 6.88, "beta": 101.55}, "sites": [["Au", "2e", 0.0247, 0.25, 0.354], ["Au", "2e", 0.637, 0.25, 0.3841], ["Au", "4f", 0.2562, 0.5357, 0.9367], ["Ge", "2e", 0.3012, 0.25, 0.1751], ["Bi", "2e", 0.3688, 0.25, 0.6498], ["Bi", "2e", 0.8995, 0.25, 0.762]], "relaxed_in": "r²SCAN", "starting_structure": "a calculated one from the Alexandria database"}, "values": {"band_gap_eV": 0.0, "band_gap_with_spin_orbit_eV": 0.0}, "ground_state": {"method": "r²SCAN", "program": "dft", "energy_above_hull_meV_per_atom": 66, "band_gap_eV": 0.0, "band_gap_with_spin_orbit_eV": 0.0, "magnetic_order": "none"}, "notes_on_the_results": {"notes": ["When HSE06 is made self-consistent with spin–orbit coupling, there is still no gap.", "The remaining notes are on the crystal's structure and ground state.", "The crystal's relaxation moved far from the starting structure."]}, "run_times": {"this_property": ["HSE06 single point with band energies (14 atoms, 54 k-points, bands at 14 k-points): 69 s on 16 vCPUs (AMD EPYC).", "r²SCAN+SOC single point with band energies (14 atoms, 90 k-points, with a search for the band edges over many further k-points): 65 s on 16 vCPUs (Intel Xeon).", "HSE06+SOC single point with band energies (14 atoms, 54 k-points, bands at 5 k-points): 19 min on 16 vCPUs (Intel Xeon).", "Together these used 5.5 vCPU-hours."]}}